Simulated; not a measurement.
{"formula": "Ba2Pb", "space_group": "Pnma", "property": "Seebeck coefficient against doping and temperature", "of": {"carriers": "holes"}, "method": {"name": "Boltzmann equation at a constant relaxation time, on r²SCAN's bands with spin–orbit coupling", "program": "The DFT code and BoltzTraP2 26.3.1", "known_error": "In our tests on 18 doped crystals with gaps under 1 eV in r²SCAN, it missed 76 measured coefficients by 24 μV/K in the median, and nine in ten by under 100. Our checks add no k-points between the lines that a note describes, so a value can occasionally be off by several times what they show, above all where many bands cross near an edge, as in a supercell."}, "notes": ["The undoped values hang on the gap, and the coefficient above all on the assumption that electrons and holes have the same relaxation time.", "Each mass is that of one parabolic band with as many holes and the same conductivity or Seebeck coefficient. Those are of the holes alone, and count the undoped crystal's own among them.", "The values without an axis are for grains of all orientations side by side.", "While one sign of carrier conducts, the coefficient depends on how the relaxation time changes with energy, and not on its length. The second set of values has scattering in proportion to the density of states, which in doped crystals missed measurements by more, nearly always falling short, and sometimes had the wrong sign.", "Doping only moves the Fermi level in the static crystal's bands, which is crude at 10²¹ per cm³. Phonon drag and polarons are left out, and whether the crystal can be so doped or so heated isn't calculated.", "The remaining notes are on the crystal's structure and ground state.", "The ground state's two gaps alone don't show whether spin–orbit coupling has inverted the bands.", "Without spin–orbit coupling, the gap in r²SCAN of a compound of Pb, Bi or Po can be far wider than the real one, as it is in PbTe and Bi₂Te₃."], "caution": "Some of these results are doubtful; see the notes after them.", "values": {"net_doping_per_cm3": [1e+18, 1e+19, 1e+20, 1e+21], "seebeck_coefficient_microvolt_per_K": {"300 K": [306, 226, 92, 45], "600 K": [-44, 121, 182, 77], "900 K": [-91, -61, 146, 106]}, "seebeck_coefficient_with_scattering_by_density_of_states_microvolt_per_K": {"300 K": [160, 152, 16, -43], "600 K": [-125, -41, 67, -42], "900 K": [-108, -104, -18, -18]}, "seebeck_coefficient_by_axis_microvolt_per_K": {"a": {"300 K": [284, 253, 138, 63], "600 K": [-16, 170, 241, 96], "900 K": [-68, -29, 200, 119]}, "b": {"300 K": [317, 220, 79, 18], "600 K": [-24, 127, 156, 46], "900 K": [-68, -42, 132, 82]}, "c": {"300 K": [246, 238, 106, null], "600 K": [-169, 9, 216, null], "900 K": [-183, -161, null, null]}}, "conductivity_over_relaxation_time_1e18_per_ohm_m_s": {"300 K": [0.082, 0.63, 4.3, 17], "600 K": [0.63, 0.67, 3.0, 14], "900 K": [1.9, 1.9, 2.3, 11]}, "conductivity_over_relaxation_time_by_axis_1e18_per_ohm_m_s": {"a": {"300 K": [0.035, 0.26, 2.3, 21], "600 K": [0.36, 0.39, 2.0, 15], "900 K": [1.3, 1.2, 1.8, 11]}, "b": {"300 K": [0.19, 1.5, 9.5, 24], "600 K": [1.2, 1.4, 5.9, 20], "900 K": [3.4, 3.3, 4.2, 16]}, "c": {"300 K": [0.021, 0.15, 1.1, null], "600 K": [0.28, 0.24, 0.89, null], "900 K": [1.1, 1.0, 0.94, null]}}, "undoped_seebeck_coefficient_microvolt_per_K": {"300 K": -44, "600 K": -64, "900 K": -94}, "undoped_seebeck_coefficient_with_scattering_by_density_of_states_microvolt_per_K": {"300 K": -180, "600 K": -131, "900 K": -108}, "undoped_seebeck_coefficient_by_axis_microvolt_per_K": {"a": {"300 K": -123, "600 K": -38, "900 K": -72}, "b": {"300 K": -2, "600 K": -43, "900 K": -71}, "c": {"300 K": -188, "600 K": -184, "900 K": -185}}, "undoped_conductivity_over_relaxation_time_1e18_per_ohm_m_s": {"300 K": 0.052, "600 K": 0.64, "900 K": 1.9}, "undoped_conductivity_over_relaxation_time_by_axis_1e18_per_ohm_m_s": {"a": {"300 K": 0.027, "600 K": 0.37, "900 K": 1.3}, "b": {"300 K": 0.11, "600 K": 1.3, "900 K": 3.4}, "c": {"300 K": 0.017, "600 K": 0.3, "900 K": 1.1}}, "undoped_carriers_of_each_sign_per_cm3": {"300 K": 3.2e+17, "600 K": 6.1e+18, "900 K": 2.8e+19}, "fermi_level_below_the_valence_band_top_eV": {"300 K": [-0.06, 0.0, 0.1, 0.25], "600 K": [-0.11, -0.07, 0.05, 0.22], "900 K": [-0.14, -0.12, -0.03, 0.17]}, "conductivity_mass_in_electron_masses": {"300 K": [0.42, 0.45, 0.65, 1.6], "600 K": [0.77, 0.79, 0.96, 2.1], "900 K": [1.4, 1.4, 1.6, 2.7]}, "seebeck_mass_in_electron_masses": {"300 K": [0.55, 0.56, 0.7, 1.5], "600 K": [0.8, 0.81, 0.93, 1.3], "900 K": [1.1, 1.1, 1.1, 1.3]}, "highest_power_factor_over_relaxation_time_1e10_W_per_m_K2_s": {"300 K": 4.4, "600 K": 11, "900 K": 14}, "doping_at_that_power_factor_per_cm3": {"300 K": 5e+20, "600 K": 3e+20, "900 K": 5e+20}, "seebeck_coefficient_at_that_power_factor_microvolt_per_K": {"300 K": 60, "600 K": 132, "900 K": 142}, "with_a_coefficient_of_at_least_100_microvolt_per_K": {"highest_power_factor_over_relaxation_time_1e10_W_per_m_K2_s": {"300 K": 3.9}, "doping_at_that_power_factor_per_cm3": {"300 K": 4e+19}, "seebeck_coefficient_at_that_power_factor_microvolt_per_K": {"300 K": 139}}, "gap_of_these_bands_eV": 0.16}, "structure": {"cell": {"a": 8.855, "b": 5.741, "c": 10.702}, "sites": [["Ba", "4c", 0.0184, 0.25, 0.1791], ["Ba", "4c", 0.1547, 0.25, 0.5806], ["Pb", "4c", 0.2491, 0.25, 0.8995]], "relaxed_in": "r²SCAN", "starting_structure": "a calculated one from the Materials Project"}, "ground_state": {"method": "r²SCAN", "program": "dft", "energy_above_hull_meV_per_atom": 0, "magnetic_order": "none"}, "notes_on_the_results": {"notes": ["The undoped crystal's own electrons and holes change the coefficient by 10 μV/K or more up to 10¹⁸ per cm³ at 300 K, up to 10¹⁹ at 600 K and up to 10²⁰ at 900 K, and the second set's often at heavier doping and lower temperature too. Those values, of which some even have their sign reversed, hang on the gap, and on giving electrons and holes the same relaxation time. r²SCAN usually makes a gap too narrow.", "The bands have a gap of 0.16 eV, against a gap of 0.26 eV without spin–orbit coupling.", "Within 0.3 eV of their top, the valence bands have maxima at Γ (one valley), at a point near k = (0, 0, 0.22) (2 valleys, 0.16 eV lower) and at the zone-boundary point k = (0, 0.5, 0) (one valley, 0.22 eV lower). Here k is in the reciprocal axes of the conventional cell. Valleys with a barrier of under 15 meV between them count as one. Where two bands cross, the interpolation can make the crossing look like a valley.", "The sums count the calculated bands' states within 1.2 eV of the band edges, with BoltzTraP2's limit on the Fermi function's argument (fd._FD_XMAX) set to 60. For the second set, our script finds the mean squared velocity at each energy in bins of 0.005 meV, on up to eight randomly shifted k-meshes.", "BoltzTraP2 interpolated the bands from 295 k-points that symmetry leaves distinct, and misses further points near the edges by about 2 meV. The crystal's lattice planes lie up to 10.7 Å apart, so each k-point near a band edge was put on a line of 12 across the zone, at right angles to those planes. As a check, the sums were repeated with lines of half as many, and with a Fourier series that is smoother from one line to the next, and on a coarser mesh of the interpolated bands, each time with other random shifts. That changes the given tables of Seebeck coefficients and conductivities by 5% or less, with a coefficient's size taken as at least 86 μV/K and at most 500. Any that it changes by over 5%, or doesn't give, is null, as is an axis's coefficient wherever its conductivity is. So is any mass or power factor that rests on one, or itself changes by over 10%, or whose best doping isn't settled.", "The highest power factor is sought among the dopings of 10¹⁷ to 10²¹ per cm³ that give the coefficient the carriers' own sign, and leave the Fermi level within 0.5 eV of the gap. At 300 K its coefficient is under 100 μV/K in size, so the carriers' own conduction of heat would leave a poor thermoelectric."]}, "run_times": {"this_property": ["r²SCAN+SOC single point with band energies, 4 runs (12 atoms, 54 k-points): from 51 s (bands at 24 k-points) to 98 s (bands at 56 k-points) on 16 vCPUs (Intel Xeon), summing to 4.7 min.", "r²SCAN+SOC single point with band energies (12 atoms, 54 k-points, bands at 188 k-points): 1.8 min on 16 vCPUs (Intel Xeon).", "BoltzTraP2, band interpolation and Boltzmann transport, 4 runs (12 atoms, 16 bands): from 8 s to 26 s (both of those: 295 irreducible k-points) on 4 vCPUs (AMD EPYC), summing to 60 s.", "BoltzTraP2, band interpolation and search for valleys (12 atoms, 16 bands, 113 irreducible k-points): 5 s on 4 vCPUs (AMD EPYC).", "Together these used 1.8 vCPU-hours."]}}